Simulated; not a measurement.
{"formula": "Co2RhPd", "space_group": "P4/mmm", "property": "relaxed structure and formation energy", "method": {"name": "r²SCAN", "program": "dft", "known_error": "On magnetic metals in our tests, it missed measured formation enthalpies by 0.08 eV per atom and volumes by 2% on average. Its competing phases and elements may have used any of our builds. Put on one zero, their energies agreed within 0.13 meV per atom in nine of ten, but about one magnetic run in fifty ended in another state."}, "notes": ["A learned potential took the relaxation's first steps, and DFT finished it. No distortion of lower symmetry was looked for, except any that an order of spins or orbitals brings, so the crystal may be unstable against one.", "The hull is built from a list of measured and predicted phases of these elements, in the same method. Most of those were relaxed by a learned potential and then loosely by DFT, which in a few left the potential's cell as it was.", "In our tests the cohesive energies of 22 transition metals missed by 0.4 eV per atom on average, and a compound carries its elements' errors in proportion.", "The states at the Fermi level are averaged over about 0.1 eV.", "Our list of phases has no other structure of this formula, so none was compared.", "r²SCAN puts the magnetic metals Cr, Fe and Co too low in energy beside many of their compounds, so one that has been made can seem unstable, most of all where that element is among its competing phases. In our tests, the formation energies of CoSb, Co₂P, Zr₂Co, HfCo₂, FeGe, FeSi and Cr₃Si lay about 0.1 to 0.2 eV per atom above measured ones, but those of Pt's alloys with Cr or Fe (CrPt₃, FePt, FePt₃ and Fe₃Pt) lay about as far below.", "The calculation leaves out spin–orbit coupling, which is strong on Rh, and can change or remove the moments, and with them the order and any gap.", "r²SCAN can give a metal moments that are too large, or that the real one lacks, and can choose the wrong order."], "values": {"formation_energy_eV_per_atom": 0.024, "energy_above_hull_meV_per_atom": 49, "cohesive_energy_eV_per_atom": 4.72, "band_gap_eV": 0.0, "states_at_fermi_level_per_eV_per_atom": 0.73, "unenhanced_sommerfeld_coefficient_mJ_per_K2_per_mol_of_atoms": 1.72, "density_g_per_cm3": 10.44, "volume_Å3_per_atom": 13.01, "magnetic_order": "ferromagnetic", "kind_of_order_is_decided_in_this_method": true, "net_moment_μB_per_formula_unit": 5.53, "dimensions_of_bonding": 3, "is_polar": false, "nearest_neighbours_Å": {"Co–Rh": 2.59, "Co–Pd": 2.65}, "neighbours": {"Co": "4 Rh at 2.59 Å, 4 Pd at 2.65 Å and 4 Co at 2.69 Å [cuboctahedron]", "Rh": "8 Co at 2.59 Å and 4 Rh at 2.69 Å [cuboctahedron]", "Pd": "8 Co at 2.65 Å and 4 Pd at 2.69 Å [cuboctahedron]"}, "shortest_distances_of_other_pairs_Å": {"Rh–Pd": 3.61}, "lowest_mixture_of_other_formulas": [{"formula": "Co7Rh6", "space_group": "R-3m", "share_of_atoms": 0.542, "formation_energy_eV_per_atom": -0.029, "structure_is_from": "our own calculations"}, {"formula": "CoPd2", "space_group": "I4/mmm", "share_of_atoms": 0.375, "formation_energy_eV_per_atom": -0.025, "structure_is_from": "Alexandria"}, {"formula": "Co", "share_of_atoms": 0.083}], "energy_above_that_mixture_meV_per_atom": 49}, "structure": {"cell": {"a": 2.685, "c": 7.217}, "sites": [["Co", "2g", 0, 0, 0.2437], ["Rh", "1c", 0.5, 0.5, 0], ["Pd", "1d", 0.5, 0.5, 0.5]], "relaxed_in": "r²SCAN", "before_relaxation": {"source": "a calculated one from the Alexandria database", "space_group": "P4/mmm", "cell": {"a": 2.677, "c": 7.33}, "sites": [["Co", "2g", 0, 0, 0.2448], ["Rh", "1c", 0.5, 0.5, 0], ["Pd", "1d", 0.5, 0.5, 0.5]]}}, "notes_on_the_results": {"notes": ["The formation energy is relative to ferromagnetic fcc Co (lower in r²SCAN than its usual form), fcc Rh and fcc Pd (ferromagnetic in r²SCAN, unlike the real metal; the moments lower that metal by about 10 meV per Pd atom)."]}, "run_times": {"relaxation_and_ground_state": ["The learned potential PET-OMat, first guess at the structure, which DFT may not use (4 atoms): 13 s on 4 vCPUs (AMD EPYC).", "r²SCAN single point, 19 runs: from 6 s (4 atoms, 196 k-points, spin-polarised) to 58 s (8 atoms, 486 k-points, spin-polarised, light settings) on 4 vCPUs (Intel Xeon), summing to 8.9 min.", "r²SCAN single point, 3 runs (spin-polarised, light settings): from 8 s (8 atoms, 432 k-points) to 24 s (8 atoms, 486 k-points) on 16 vCPUs, summing to 50 s.", "r²SCAN relaxation (4 atoms, 726 k-points, spin-polarised, 6 steps): 40 s on 4 vCPUs (Intel Xeon).", "r²SCAN relaxation, 5 runs (spin-polarised): from 8 s (8 atoms, 384 k-points, 2 steps) to 24 s (4 atoms, 3,888 k-points, 5 steps) on 16 vCPUs (AMD EPYC), summing to 64 s.", "r²SCAN single point with band energies (4 atoms, 3,888 k-points, bands at 355 k-points, spin-polarised): 28 s on 16 vCPUs (Intel Xeon).", "Together these used 77 vCPU-minutes."]}}